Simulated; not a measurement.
{"formula": "CaVSi2O6", "space_group": "C2/c", "property": "altermagnetism and spin splitting", "method": {"name": "r²SCAN+U (U = 1 eV on V)", "program": "dft", "known_error": "Its classing of a given order agreed with a second analysis for all 137 antiferromagnets in our tests, so it is as sure as the calculated order and structure."}, "notes": ["The remaining notes are on the crystal's structure and ground state.", "In our tests on oxides, the gap in r²SCAN with a U missed measured ones by 0.5 eV on average, and was about as often too wide as too narrow.", "r²SCAN+U can choose the wrong magnetic order, or give one to a crystal that really has none."], "values": {"is_altermagnet": false, "largest_spin_moment_within_a_sphere_μB": 2.23}, "structure": {"cell": {"a": 9.926, "b": 9.01, "c": 5.236, "beta": 104.89}, "sites": [["Ca", "4e", 0, 0.2005, 0.25], ["V", "4e", 0, 0.5881, 0.25], ["Si", "8f", 0.2109, 0.0933, 0.7666], ["O", "8f", 0.1218, 0.4082, 0.1519], ["O", "8f", 0.1364, 0.2472, 0.6746], ["O", "8f", 0.1496, 0.02, 0.0068]], "relaxed_in": "r²SCAN+U (U = 1 eV on V)", "starting_structure": "a calculated one from the Materials Project"}, "ground_state": {"method": "r²SCAN+U", "program": "dft", "energy_above_hull_meV_per_atom": 0, "magnetic_order": "antiferromagnetic"}, "notes_on_the_results": {"notes": ["In the calculated order, spins are opposed in all of the V–V pairs at 3.06 Å. The real crystal's pattern can be another.", "It isn't an altermagnet, since an inversion takes one spin's atoms to the other's, which makes the two spins' bands the same at every k-point. None of the orders that were searched is one."]}}